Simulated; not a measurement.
{"material": "amorphous Hf₀.₈Ga₀.₂O₁.₉ on InAlAs₂", "family": "amorphous insulators on silicon, germanium and other cubic channels", "design": {"channel": "InAlAs2", "host": "Hf", "guest": "Ga", "share": 0.2, "nitrogen": 0}, "what": "one periodic stack of amorphous Hf₀.₈Ga₀.₂O₁.₉ and InAlAs₂(001), with two interfaces", "formula": "Al24Ga10Hf40In24As40O107", "method": "A stack is periodic, with two abrupt interfaces on InAlAs₂(001), and has no native oxide, interlayer, hydrogen or fixed charge. Both of the channel's faces end in Al and In. The insulator has just enough extra anions to take the electrons of the faces' cut bonds. The channel is an unstrained, ordered cell of eight atoms, and not a random alloy. The insulator was melted and quenched between the faces by the learned potential PET-MAD, with every mass set to 25 u, under restraints that keep the channel whole, its back bonds free of anions, the anions apart and the film unpolarised. Then r²SCAN relaxed it for up to about eight steps at one k-point, with the channel's inner planes held, and lined up the two sides by the potentials at their atoms. The insulator's edges are medians over 6 cells of the glass alone, which PET-MAD quenched and r²SCAN relaxed. They are from PBE0 with 1/ε∞ of exact exchange, in one snapshot of PET-MAD's zero-point and 300 K vibrations. The channel's edges are HSE06's at r²SCAN's lattice, with the valence edge raised as spin–orbit coupling raises r²SCAN's. The code is our DFT code, but for the channel's lattice and spin–orbit shift and the glass's ε∞, which are VASP's.", "check_against_measurements": {"summary": "This method failed its check, against internal photoemission from one group on 12 channels and photoemission from seven groups on silicon. Between channels, a change in the insulator's conduction edge over the channel's valence edge was 0.68 eV off (root mean square), where 0.5 was allowed and predicting no change gives 0.70. A change of insulator was 0.69 eV off for electrons, against 0.64, and 0.87 for holes, against 0.92. Without silica, both were about twice as far off as predicting no change. Against internal photoemission, the conduction edges of insulators other than silica lay 0.5 eV too low on silicon, on average, and 0.5 eV too high on germanium. Barriers for holes were 0.7 eV too high on average, and Al₂O₃'s and HfO₂'s on silicon 0.9 to 2.3 eV too high. Nine of the alloy channels weren't compared, SiGe among them. The channel's gap, which the barrier for electrons subtracts, is unchecked, as are the density, the permittivity and the bonds.", "properties": {}}, "caveats": ["The potential feels no long-range field, and it sets where the ions near the interface end up, and so the interface's dipole. Melting eight pairs again in r²SCAN moved their mean barriers by up to 0.7 eV, and the standard errors leave that out.", "A stack has a gap if r²SCAN gives it over 0.3 eV at its one k-point. The others are averaged in, and the mean is unsound if they are the majority.", "By our own rule, a cell is partly crystallised if its cations' strongest Bragg peak is over half a perfect crystal's. Glassy ones have 0.15 to 0.4 of it, and some lie between.", "The hybrid's gaps of these glasses can miss those of real films by about 2 eV either way. Silica's is 9.9 eV against a measured 8.9 (Afanas'ev and Stesmans, 2000)."], "this_stack": {"electron_barrier_ev": 1.548, "hole_barrier_ev": 2.808, "r2scan_gap_at_one_k_point_ev": 1.751}, "mean_of_all_stacks": {"electron_barrier_ev": 1.447, "hole_barrier_ev": 2.91, "percent_with_a_gap": 100.0}, "partly_crystallised": false, "strongest_bragg_peak_of_the_cations": 0.195, "mean_atom_of_the_channel_faces": {"bonds_to_insulator_anions": 2.125, "bonds_to_insulator_cations": 0.188, "bonds_along_the_face": 0.0, "share_with_under_four_bonds": 0.0}, "largest_force_left_ev_angstrom": 0.075, "quench_ps": 13.8, "structure_from_learned_potential": {"lattice_angstrom": [[11.771, 0.0, 0.0], [0.0, 11.771, 0.0], [0.0, 0.0, 31.272]], "sites_fractional": [["Al", 0.9993, 0.9903, 0.4741], ["In", 0.3091, 0.3045, 0.4729], ["Al", 0.0176, 0.5242, 0.4693], ["In", 0.2251, 0.7644, 0.4781], ["Al", 0.4993, 0.9938, 0.4732], ["In", 0.7014, 0.2194, 0.4741], ["Al", 0.5024, 0.537, 0.4732], ["In", 0.7694, 0.7736, 0.4703], ["As", 0.1245, 0.3792, 0.4285], ["As", 0.4059, 0.148, 0.4217], ["As", 0.1148, 0.8861, 0.4218], ["As", 0.3772, 0.6492, 0.4265], ["As", 0.608, 0.3857, 0.4277], ["As", 0.8816, 0.1308, 0.4311], ["As", 0.6203, 0.8828, 0.4217], ["As", 0.8888, 0.6328, 0.4236], ["Al", 0.0022, 0.2523, 0.3802], ["In", 0.2622, 0.0163, 0.3788], ["Al", 0.0043, 0.755, 0.3759], ["In", 0.2539, 0.5073, 0.3785], ["Al", 0.51, 0.2641, 0.3744], ["In", 0.7575, 0.0082, 0.3768], ["Al", 0.5027, 0.7558, 0.377], ["In", 0.7504, 0.5003, 0.3786], ["As", 0.1142, 0.125, 0.3294], ["As", 0.3858, 0.375, 0.3294], ["As", 0.1142, 0.625, 0.3294], ["As", 0.3858, 0.875, 0.3294], ["As", 0.6142, 0.125, 0.3294], ["As", 0.8858, 0.375, 0.3294], ["As", 0.6142, 0.625, 0.3294], ["As", 0.8858, 0.875, 0.3294], ["Al", 0.0, 0.0, 0.2823], ["In", 0.25, 0.25, 0.2823], ["Al", 0.0, 0.5, 0.2823], ["In", 0.25, 0.75, 0.2823], ["Al", 0.5, 0.0, 0.2823], ["In", 0.75, 0.25, 0.2823], ["Al", 0.5, 0.5, 0.2823], ["In", 0.75, 0.75, 0.2823], ["As", 0.1142, 0.375, 0.2353], ["As", 0.3858, 0.125, 0.2353], ["As", 0.1142, 0.875, 0.2353], ["As", 0.3858, 0.625, 0.2353], ["As", 0.6142, 0.375, 0.2353], ["As", 0.8858, 0.125, 0.2353], ["As", 0.6142, 0.875, 0.2353], ["As", 0.8858, 0.625, 0.2353], ["Al", 0.0, 0.25, 0.1882], ["In", 0.25, 0.0, 0.1882], ["Al", 0.0, 0.75, 0.1882], ["In", 0.25, 0.5, 0.1882], ["Al", 0.5, 0.25, 0.1882], ["In", 0.75, 0.0, 0.1882], ["Al", 0.5, 0.75, 0.1882], ["In", 0.75, 0.5, 0.1882], ["As", 0.1142, 0.125, 0.1412], ["As", 0.3858, 0.375, 0.1412], ["As", 0.1142, 0.625, 0.1412], ["As", 0.3858, 0.875, 0.1412], ["As", 0.6142, 0.125, 0.1412], ["As", 0.8858, 0.375, 0.1412], ["As", 0.6142, 0.625, 0.1412], ["As", 0.8858, 0.875, 0.1412], ["Al", 0.002, 0.9934, 0.0926], ["In", 0.2493, 0.251, 0.0944], ["Al", 0.01, 0.4846, 0.0943], ["In", 0.2584, 0.7387, 0.0954], ["Al", 0.5095, 0.9938, 0.0934], ["In", 0.7561, 0.2383, 0.0876], ["Al", 0.5148, 0.4816, 0.0946], ["In", 0.7502, 0.7481, 0.0956], ["As", 0.1119, 0.3564, 0.0406], ["As", 0.3962, 0.1283, 0.0509], ["As", 0.1148, 0.855, 0.0494], ["As", 0.3959, 0.6042, 0.0534], ["As", 0.6116, 0.3554, 0.0377], ["As", 0.8919, 0.0993, 0.037], ["As", 0.6188, 0.8626, 0.0429], ["As", 0.8818, 0.6062, 0.0552], ["Al", 0.0395, 0.1883, 0.988], ["In", 0.2544, 0.9973, 0.0153], ["Al", 0.9911, 0.7242, 0.007], ["In", 0.2779, 0.4696, 0.0051], ["Al", 0.4656, 0.2388, 0.9874], ["In", 0.7856, 0.9303, 0.9917], ["Al", 0.5198, 0.7046, 0.0033], ["In", 0.7461, 0.5056, 0.0013], ["Ga", 0.0173, 0.0891, 0.566], ["O", 0.7075, 0.1378, 0.683], ["Hf", 0.7814, 0.1002, 0.6254], ["Hf", 0.6465, 0.8385, 0.884], ["O", 0.1657, 0.9236, 0.8529], ["Ga", 0.4042, 0.8884, 0.8344], ["O", 0.4689, 0.8836, 0.7796], ["O", 0.6019, 0.6314, 0.6935], ["O", 0.3963, 0.032, 0.5783], ["Hf", 0.8396, 0.395, 0.7797], ["Hf", 0.7658, 0.6656, 0.7194], ["Hf", 0.4938, 0.7705, 0.7267], ["Hf", 0.3585, 0.6964, 0.9191], ["O", 0.3282, 0.7499, 0.8465], ["Ga", 0.3428, 0.607, 0.8132], ["O", 0.7561, 0.9339, 0.9253], ["O", 0.6442, 0.6855, 0.607], ["O", 0.3223, 0.9601, 0.9557], ["O", 0.3803, 0.5183, 0.6348], ["Hf", 0.9744, 0.6292, 0.6493], ["O", 0.1694, 0.2492, 0.7158], ["O", 0.0584, 0.8391, 0.7317], ["O", 0.3492, 0.0879, 0.6677], ["O", 0.4199, 0.7609, 0.9699], ["Hf", 0.2642, 0.0376, 0.5351], ["Ga", 0.2768, 0.5763, 0.6742], ["O", 0.2172, 0.8632, 0.537], ["O", 0.3983, 0.4591, 0.5034], ["Ga", 0.4254, 0.0389, 0.9228], ["O", 0.0906, 0.7705, 0.6562], ["O", 0.1792, 0.6065, 0.8013], ["O", 0.5278, 0.3178, 0.7711], ["O", 0.7344, 0.0705, 0.7784], ["O", 0.5962, 0.3641, 0.6508], ["O", 0.7282, 0.9548, 0.8477], ["O", 0.3243, 0.1919, 0.7738], ["O", 0.4382, 0.6584, 0.5573], ["O", 0.8722, 0.7562, 0.676], ["O", 0.3186, 0.5466, 0.946], ["Ga", 0.4216, 0.3625, 0.6415], ["O", 0.0193, 0.0809, 0.7488], ["Hf", 0.0848, 0.9562, 0.7919], ["O", 0.0867, 0.2947, 0.6418], ["Hf", 0.0965, 0.4028, 0.6908], ["O", 0.5984, 0.6356, 0.4955], ["O", 0.0407, 0.5983, 0.8779], ["Hf", 0.1597, 0.8064, 0.5944], ["Hf", 0.6391, 0.5716, 0.9097], ["O", 0.1351, 0.5402, 0.6488], ["Hf", 0.962, 0.9104, 0.6819], ["Hf", 0.5468, 0.3799, 0.8308], ["Hf", 0.0685, 0.235, 0.7715], ["O", 0.9588, 0.4707, 0.5178], ["Hf", 0.1719, 0.2864, 0.5797], ["O", 0.8615, 0.1425, 0.8701], ["O", 0.723, 0.4598, 0.5878], ["O", 0.1607, 0.1102, 0.5947], ["O", 0.9863, 0.3453, 0.8418], ["O", 0.6332, 0.5287, 0.8429], ["O", 0.0041, 0.2551, 0.5605], ["O", 0.5339, 0.8901, 0.515], ["O", 0.8936, 0.2216, 0.7848], ["O", 0.4045, 0.4636, 0.8012], ["O", 0.0865, 0.0533, 0.5133], ["O", 0.5241, 0.1107, 0.7308], ["Hf", 0.427, 0.954, 0.6405], ["Ga", 0.7768, 0.1687, 0.8223], ["Hf", 0.1799, 0.973, 0.9163], ["O", 0.1272, 0.9925, 0.6742], ["Hf", 0.7695, 0.8897, 0.7864], ["Hf", 0.1336, 0.7439, 0.8614], ["O", 0.8429, 0.9469, 0.7273], ["O", 0.8644, 0.0494, 0.5671], ["O", 0.6089, 0.6106, 0.9749], ["O", 0.005, 0.5778, 0.7104], ["Ga", 0.6631, 0.8266, 0.6327], ["O", 0.961, 0.4952, 0.6018], ["O", 0.1355, 0.0799, 0.9752], ["O", 0.4787, 0.6582, 0.7791], ["O", 0.5252, 0.6977, 0.8954], ["Hf", 0.8388, 0.1234, 0.7285], ["O", 0.6686, 0.7708, 0.8238], ["Hf", 0.0739, 0.5679, 0.5575], ["O", 0.793, 0.909, 0.6226], ["O", 0.9985, 0.2629, 0.9431], ["O", 0.0328, 0.6319, 0.9671], ["O", 0.4866, 0.9251, 0.8859], ["O", 0.2115, 0.7924, 0.9181], ["O", 0.1148, 0.1387, 0.8255], ["Hf", 0.1944, 0.1487, 0.6612], ["Hf", 0.6339, 0.3078, 0.5849], ["O", 0.4765, 0.383, 0.5813], ["O", 0.3694, 0.0375, 0.8216], ["O", 0.7345, 0.542, 0.7652], ["O", 0.558, 0.8606, 0.6727], ["O", 0.5806, 0.1007, 0.5031], ["O", 0.5103, 0.1432, 0.9492], ["Hf", 0.592, 0.2553, 0.7136], ["O", 0.3861, 0.9046, 0.7061], ["O", 0.9691, 0.5199, 0.7968], ["Hf", 0.6577, 0.5378, 0.6407], ["Ga", 0.5478, 0.0241, 0.5561], ["O", 0.2885, 0.0954, 0.895], ["O", 0.1063, 0.6255, 0.4963], ["O", 0.7515, 0.7805, 0.5385], ["Hf", 0.3459, 0.3546, 0.7548], ["O", 0.0658, 0.788, 0.8068], ["Hf", 0.884, 0.8712, 0.564], ["O", 0.6218, 0.1324, 0.5934], ["O", 0.2612, 0.217, 0.5293], ["O", 0.7366, 0.305, 0.5314], ["Hf", 0.3457, 0.4048, 0.9053], ["Hf", 0.1132, 0.4663, 0.8388], ["O", 0.9805, 0.3585, 0.736], ["Hf", 0.3937, 0.0325, 0.7548], ["O", 0.865, 0.7351, 0.7683], ["O", 0.2489, 0.4623, 0.7153], ["O", 0.3526, 0.9972, 0.4865], ["O", 0.9199, 0.9474, 0.8164], ["O", 0.5621, 0.8984, 0.5945], ["O", 0.9786, 0.8111, 0.8913], ["O", 0.7499, 0.304, 0.7348], ["O", 0.2957, 0.2796, 0.6246], ["O", 0.1914, 0.3206, 0.8809], ["O", 0.8067, 0.5547, 0.6669], ["Hf", 0.9189, 0.6629, 0.9223], ["Hf", 0.2843, 0.1849, 0.8387], ["O", 0.0262, 0.0469, 0.9041], ["O", 0.191, 0.3543, 0.7951], ["Hf", 0.2152, 0.8562, 0.6994], ["O", 0.1981, 0.443, 0.5565], ["O", 0.9148, 0.0781, 0.6667], ["O", 0.5141, 0.4438, 0.8999], ["O", 0.4292, 0.3231, 0.6988], ["O", 0.7502, 0.7083, 0.9003], ["O", 0.2906, 0.8583, 0.6326], ["O", 0.3635, 0.3341, 0.9667], ["O", 0.415, 0.2866, 0.8585], ["O", 0.3161, 0.703, 0.7045], ["O", 0.8026, 0.2631, 0.6103], ["Hf", 0.36, 0.5185, 0.5659], ["Ga", 0.6281, 0.6342, 0.7999], ["Hf", 0.0193, 0.2197, 0.884], ["O", 0.2799, 0.537, 0.8675], ["O", 0.9928, 0.7135, 0.5826], ["Hf", 0.876, 0.3737, 0.5661], ["O", 0.2174, 0.6504, 0.5772], ["O", 0.7983, 0.5251, 0.9365], ["O", 0.8846, 0.7873, 0.9759], ["O", 0.2298, 0.9552, 0.756], ["Hf", 0.5783, 0.7451, 0.5447], ["O", 0.913, 0.8899, 0.5001], ["Hf", 0.0202, 0.6614, 0.767], ["O", 0.6642, 0.7902, 0.7434], ["O", 0.7142, 0.3159, 0.8249], ["O", 0.0321, 0.9268, 0.5912], ["Hf", 0.8862, 0.9639, 0.8806]]}, "structure_after_r2scan": {"lattice_angstrom": [[11.771, 0.0, 0.0], [0.0, 11.771, 0.0], [0.0, 0.0, 31.272]], "sites_fractional": [["Al", 0.9935, 0.9929, 0.4732], ["In", 0.3072, 0.3092, 0.4724], ["Al", 0.0142, 0.5254, 0.4677], ["In", 0.2219, 0.7663, 0.4778], ["Al", 0.493, 0.9999, 0.472], ["In", 0.6973, 0.2211, 0.4733], ["Al", 0.4989, 0.5419, 0.4731], ["In", 0.7568, 0.7664, 0.4699], ["As", 0.1222, 0.3788, 0.4282], ["As", 0.4022, 0.152, 0.4214], ["As", 0.1123, 0.8878, 0.4217], ["As", 0.3737, 0.6528, 0.4263], ["As", 0.6058, 0.388, 0.4275], ["As", 0.8779, 0.1347, 0.4307], ["As", 0.6163, 0.8839, 0.4217], ["As", 0.8852, 0.6351, 0.4231], ["Al", 0.0014, 0.2529, 0.3796], ["In", 0.2613, 0.0153, 0.379], ["Al", 0.0035, 0.7553, 0.3759], ["In", 0.2532, 0.507, 0.3786], ["Al", 0.5104, 0.265, 0.374], ["In", 0.7567, 0.0072, 0.377], ["Al", 0.502, 0.756, 0.3767], ["In", 0.7503, 0.5002, 0.3783], ["As", 0.1142, 0.125, 0.3294], ["As", 0.3858, 0.375, 0.3294], ["As", 0.1142, 0.625, 0.3294], ["As", 0.3858, 0.875, 0.3294], ["As", 0.6142, 0.125, 0.3294], ["As", 0.8858, 0.375, 0.3294], ["As", 0.6142, 0.625, 0.3294], ["As", 0.8858, 0.875, 0.3294], ["Al", 0.0, 0.0, 0.2823], ["In", 0.25, 0.25, 0.2823], ["Al", 0.0, 0.5, 0.2823], ["In", 0.25, 0.75, 0.2823], ["Al", 0.5, 0.0, 0.2823], ["In", 0.75, 0.25, 0.2823], ["Al", 0.5, 0.5, 0.2823], ["In", 0.75, 0.75, 0.2823], ["As", 0.1142, 0.375, 0.2353], ["As", 0.3858, 0.125, 0.2353], ["As", 0.1142, 0.875, 0.2353], ["As", 0.3858, 0.625, 0.2353], ["As", 0.6142, 0.375, 0.2353], ["As", 0.8858, 0.125, 0.2353], ["As", 0.6142, 0.875, 0.2353], ["As", 0.8858, 0.625, 0.2353], ["Al", 0.0, 0.25, 0.1882], ["In", 0.25, 0.0, 0.1882], ["Al", 0.0, 0.75, 0.1882], ["In", 0.25, 0.5, 0.1882], ["Al", 0.5, 0.25, 0.1882], ["In", 0.75, 0.0, 0.1882], ["Al", 0.5, 0.75, 0.1882], ["In", 0.75, 0.5, 0.1882], ["As", 0.1142, 0.125, 0.1412], ["As", 0.3858, 0.375, 0.1412], ["As", 0.1142, 0.625, 0.1412], ["As", 0.3858, 0.875, 0.1412], ["As", 0.6142, 0.125, 0.1412], ["As", 0.8858, 0.375, 0.1412], ["As", 0.6142, 0.625, 0.1412], ["As", 0.8858, 0.875, 0.1412], ["Al", 0.0022, 0.9936, 0.0921], ["In", 0.2492, 0.251, 0.094], ["Al", 0.0086, 0.4858, 0.0939], ["In", 0.2576, 0.7403, 0.0955], ["Al", 0.5085, 0.9943, 0.0928], ["In", 0.7563, 0.2385, 0.0877], ["Al", 0.5136, 0.4827, 0.0942], ["In", 0.7492, 0.7494, 0.0951], ["As", 0.1106, 0.3563, 0.0398], ["As", 0.3969, 0.1298, 0.0498], ["As", 0.1151, 0.8554, 0.0482], ["As", 0.3942, 0.6056, 0.0531], ["As", 0.6113, 0.3558, 0.0373], ["As", 0.8914, 0.1012, 0.0366], ["As", 0.6162, 0.8624, 0.0416], ["As", 0.8822, 0.6086, 0.0541], ["Al", 0.0386, 0.1906, 0.9872], ["In", 0.2539, 0.9986, 0.0141], ["Al", 0.9906, 0.7259, 0.0055], ["In", 0.2765, 0.4712, 0.0048], ["Al", 0.4656, 0.2406, 0.9865], ["In", 0.7844, 0.9319, 0.9911], ["Al", 0.5161, 0.7044, 0.0022], ["In", 0.7454, 0.5082, 0.0006], ["Ga", 0.0116, 0.0939, 0.5652], ["O", 0.7042, 0.144, 0.6817], ["Hf", 0.775, 0.1042, 0.624], ["Hf", 0.6445, 0.8416, 0.883], ["O", 0.1661, 0.9274, 0.8514], ["Ga", 0.4022, 0.8933, 0.8329], ["O", 0.4657, 0.8895, 0.7778], ["O", 0.5972, 0.6383, 0.6919], ["O", 0.3891, 0.0384, 0.5772], ["Hf", 0.8324, 0.401, 0.7773], ["Hf", 0.7621, 0.6726, 0.7175], ["Hf", 0.4902, 0.7769, 0.7251], ["Hf", 0.3558, 0.6977, 0.9179], ["O", 0.3275, 0.7543, 0.8448], ["Ga", 0.3406, 0.6121, 0.812], ["O", 0.7545, 0.9364, 0.9243], ["O", 0.6306, 0.6882, 0.6051], ["O", 0.3221, 0.9639, 0.9543], ["O", 0.3732, 0.5243, 0.6334], ["Hf", 0.9675, 0.6356, 0.6481], ["O", 0.1642, 0.257, 0.7154], ["O", 0.0539, 0.847, 0.731], ["O", 0.3408, 0.094, 0.6665], ["O", 0.4156, 0.7609, 0.969], ["Hf", 0.2575, 0.0428, 0.5339], ["Ga", 0.2705, 0.5811, 0.6735], ["O", 0.2107, 0.8679, 0.5364], ["O", 0.3947, 0.4611, 0.5024], ["Ga", 0.4239, 0.0429, 0.9211], ["O", 0.0835, 0.7771, 0.6555], ["O", 0.1761, 0.6096, 0.8009], ["O", 0.5225, 0.3211, 0.7694], ["O", 0.7289, 0.0756, 0.7775], ["O", 0.5912, 0.3691, 0.6496], ["O", 0.7264, 0.9586, 0.8468], ["O", 0.3201, 0.1958, 0.7722], ["O", 0.4287, 0.6615, 0.5513], ["O", 0.8646, 0.7651, 0.6732], ["O", 0.3148, 0.5483, 0.9454], ["Ga", 0.4154, 0.3679, 0.6399], ["O", 0.0162, 0.0885, 0.7481], ["Hf", 0.082, 0.9615, 0.7908], ["O", 0.0797, 0.3004, 0.6411], ["Hf", 0.0899, 0.4071, 0.6902], ["O", 0.5983, 0.6407, 0.4937], ["O", 0.0393, 0.6014, 0.8767], ["Hf", 0.1532, 0.8123, 0.5937], ["Hf", 0.6379, 0.5748, 0.9086], ["O", 0.1274, 0.5474, 0.6492], ["Hf", 0.9589, 0.9155, 0.6812], ["Hf", 0.5421, 0.3855, 0.8291], ["Hf", 0.0614, 0.2422, 0.7724], ["O", 0.9537, 0.4746, 0.5163], ["Hf", 0.165, 0.2915, 0.5786], ["O", 0.8598, 0.1472, 0.8683], ["O", 0.7166, 0.4644, 0.5867], ["O", 0.1546, 0.1158, 0.5941], ["O", 0.9912, 0.3428, 0.8374], ["O", 0.6285, 0.5343, 0.8413], ["O", 0.9978, 0.2605, 0.5598], ["O", 0.5275, 0.8958, 0.5133], ["O", 0.8858, 0.2267, 0.7827], ["O", 0.4019, 0.4694, 0.7991], ["O", 0.0805, 0.0575, 0.5123], ["O", 0.5183, 0.1152, 0.727], ["Hf", 0.4202, 0.9605, 0.6395], ["Ga", 0.7724, 0.1741, 0.8211], ["Hf", 0.1792, 0.9755, 0.9153], ["O", 0.123, 0.9974, 0.6732], ["Hf", 0.7651, 0.8955, 0.7852], ["Hf", 0.1314, 0.7484, 0.86], ["O", 0.8393, 0.9529, 0.7265], ["O", 0.8591, 0.0555, 0.5654], ["O", 0.607, 0.6114, 0.9741], ["O", 0.991, 0.5861, 0.7099], ["Ga", 0.6545, 0.8297, 0.6303], ["O", 0.9546, 0.5019, 0.6001], ["O", 0.1329, 0.0804, 0.974], ["O", 0.4754, 0.6636, 0.7771], ["O", 0.5241, 0.7011, 0.8953], ["Hf", 0.8336, 0.1279, 0.727], ["O", 0.6636, 0.776, 0.8224], ["Hf", 0.0675, 0.5743, 0.5558], ["O", 0.7798, 0.9158, 0.6187], ["O", 0.9977, 0.2642, 0.942], ["O", 0.0319, 0.6343, 0.9655], ["O", 0.485, 0.9289, 0.8843], ["O", 0.2107, 0.7957, 0.9167], ["O", 0.1137, 0.142, 0.8247], ["Hf", 0.1867, 0.1549, 0.661], ["Hf", 0.6286, 0.3118, 0.5835], ["O", 0.4709, 0.3888, 0.5803], ["O", 0.3704, 0.0433, 0.8202], ["O", 0.7301, 0.5484, 0.7635], ["O", 0.5518, 0.8654, 0.6708], ["O", 0.5747, 0.1055, 0.5024], ["O", 0.509, 0.1472, 0.9473], ["Hf", 0.5865, 0.2613, 0.7119], ["O", 0.3811, 0.911, 0.7045], ["O", 0.9624, 0.5253, 0.7967], ["Hf", 0.6498, 0.5421, 0.6396], ["Ga", 0.5404, 0.0281, 0.5551], ["O", 0.2862, 0.0993, 0.8936], ["O", 0.103, 0.6272, 0.4944], ["O", 0.7435, 0.7836, 0.5379], ["Hf", 0.3407, 0.3589, 0.7532], ["O", 0.0639, 0.7924, 0.8055], ["Hf", 0.8771, 0.8755, 0.5623], ["O", 0.6145, 0.1354, 0.593], ["O", 0.2559, 0.222, 0.5283], ["O", 0.7291, 0.3111, 0.5298], ["Hf", 0.3445, 0.4077, 0.905], ["Hf", 0.1134, 0.4695, 0.8384], ["O", 0.9745, 0.3649, 0.7354], ["Hf", 0.39, 0.0383, 0.7532], ["O", 0.8605, 0.7412, 0.7669], ["O", 0.2423, 0.4679, 0.7146], ["O", 0.3461, 0.0009, 0.4857], ["O", 0.9175, 0.9508, 0.8152], ["O", 0.5508, 0.9, 0.5926], ["O", 0.9772, 0.8149, 0.89], ["O", 0.7441, 0.3125, 0.7324], ["O", 0.2875, 0.2874, 0.624], ["O", 0.1893, 0.3275, 0.8802], ["O", 0.7997, 0.5631, 0.6644], ["Hf", 0.9174, 0.6656, 0.9211], ["Hf", 0.2836, 0.1887, 0.8372], ["O", 0.0258, 0.0504, 0.9018], ["O", 0.1899, 0.3592, 0.794], ["Hf", 0.2107, 0.8615, 0.6986], ["O", 0.1918, 0.4481, 0.5556], ["O", 0.9096, 0.0817, 0.6652], ["O", 0.5126, 0.4467, 0.8987], ["O", 0.4238, 0.3294, 0.697], ["O", 0.749, 0.7108, 0.8983], ["O", 0.2846, 0.864, 0.6314], ["O", 0.3631, 0.3367, 0.9664], ["O", 0.4119, 0.2919, 0.8568], ["O", 0.3102, 0.7085, 0.7033], ["O", 0.7955, 0.2672, 0.6086], ["Hf", 0.3523, 0.5231, 0.5647], ["Ga", 0.6238, 0.6394, 0.7983], ["Hf", 0.0174, 0.2212, 0.8828], ["O", 0.2826, 0.5423, 0.8668], ["O", 0.9869, 0.7202, 0.5808], ["Hf", 0.8696, 0.3804, 0.5649], ["O", 0.2102, 0.6555, 0.5764], ["O", 0.7971, 0.5285, 0.9355], ["O", 0.8842, 0.7903, 0.9747], ["O", 0.2267, 0.9604, 0.7549], ["Hf", 0.5693, 0.751, 0.5435], ["O", 0.9068, 0.8929, 0.499], ["Hf", 0.0131, 0.6646, 0.767], ["O", 0.6608, 0.7976, 0.7415], ["O", 0.7104, 0.3215, 0.8231], ["O", 0.0247, 0.9327, 0.5908], ["Hf", 0.884, 0.9678, 0.8794]]}, "definitions": "The barrier for holes is the channel's valence edge less the insulator's, and that for electrons is the insulator's conduction edge less the channel's. By our own rule, the glass's valence edge passes over one filled level for every 20 anions, which in oxides usually puts it 0.2 to 0.7 eV under the highest, and with nitrogen can put it further. Its conduction edge passes over up to as many empty levels that are spread over fewer than ten atoms.", "run_times": ["r²SCAN and HSE06 on the channel's crystal in our DFT code (8 atoms): 322 s on 16 vCPUs (Intel Xeon).", "melt, quench and vibrations of the glass with PET-MAD, 6 runs (116 atoms): 2,748 to 3,529 s each on 4 vCPUs (AMD EPYC).", "r²SCAN relaxation of the glass in our DFT code, 6 runs (116 atoms): 183 to 1,103 s each on 16 vCPUs (AMD EPYC).", "levels of the glass in our DFT code, once with HSE06 and twice with dielectric-dependent PBE0, 6 runs (116 atoms): 951 to 1,694 s each on 16 vCPUs (AMD EPYC).", "melt and quench of the insulator on the channel with PET-MAD, 10 runs (245 atoms): 1,240 to 1,692 s each on 16 vCPUs (AMD EPYC).", "r²SCAN relaxation of the stack in our DFT code, 10 runs (245 atoms): 242 to 1,433 s each on 16 vCPUs (AMD EPYC, Intel Xeon)."]}